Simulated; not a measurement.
{"film": "amorphous In–Ge oxide (In:Ge = 5:1)", "defect": "one added H", "series": "Added H atoms in amorphous In–Ge oxide (In:Ge = 5:1), from site to site", "method": "Plane-wave PAW DFT in our DFT code, at the one k-point (¼, ¼, ¼) and at the film's own fixed lattice. r²SCAN found the structures, with the middle of a smooth cutoff at 330 eV in the searches and then at 540 eV. HSE06, DD-PBE0 and HISS are single points at those structures, at 510 eV. DD-PBE0 has 1/ε∞ = 0.26 of exact exchange, by the film's calculated ε∞, and HISS is a double range-separated hybrid. An even number of electrons was relaxed without spin, and then tested for a lower magnetic state in r²SCAN, but in the hybrids only at saddles with a narrow gap. \"HSE06, relaxed\" is no single point, but has each structure converged again in HSE06. At each charge DFT relaxed starting structures about the site, and for a full shell that stayed there a learned potential proposed more. The lowest form at the site was taken, which needn't be the lowest in the cell. Where hops were searched, it then settled, step by step, into any lower minimum that it reaches with its electrons kept, either over less than 0.2 eV or, if that minimum is no hop away, by a way no higher than its lowest hop. Values are for the settled form unless they say otherwise. H was searched throughout one sphere, of radius 3.5 Å about an O, so its forms lie at different places. At +1 it's a hydroxyl. At −1 it was searched as H⁻ on metal, and separately as a hydroxyl beside two electrons that metals trap within 4.2 Å of the H, and a level takes the lower of those in each method unless it says otherwise. That second search mostly began by drawing two metals together as the O between them made way, or by making room for a lone pair on any Sn, Sb or Ge. It had no learned potential, hops or settling, so how fast its form arises is unknown, and charge 0 wasn't started from it. A hop moves an O or H by over 1.5 Å to another site, or changes what an H is bonded to. It keeps any trapped electrons at every minimum and saddle on its way, and in r²SCAN has a barrier back of at least 0.15 eV. Its barrier is r²SCAN's highest saddle over the start, with no zero-point energy or correction for images. Where it has several, those within 0.1 eV of that one were tested too, and some lower ones, as where its prefactor is large. Its rate adds the waiting time over any of them that lengthens the wait by a quarter or more in some method. An untested one may still be the slowest. A rate is along that one way, and counts no time in any minimum but the start. A hop's end may fall further. A single hop may be undone, so these aren't the activation energies of diffusion. Climbing-image nudged elastic bands (NEBs) ran towards the likeliest neighbouring minima. A saddle was sought at each hump, and any that converged was relaxed down both sides, until saddles, or NEBs with no hump, joined the two ends, or a few rounds had run. The lowest hops found are given, with each sort of end in turn. Rates are from harmonic transition-state theory with quantum modes and no thermal expansion, times Skodje and Truhlar's tunnelling factor for a parabolic barrier. A prefactor is one saddle's rate divided by exp(−barrier/kT), so it includes the zero-point energy, which the barrier leaves out. Every method's rate has r²SCAN's prefactor, in which any other mode within 15 cm⁻¹ of zero counts as 15. The modes are the whole cell's, at the lower cutoff. Structures and charges are r²SCAN's. A metal counts as bonded to O and to H within 2.65 and 2.45 Å for In and 2.35 and 2.1 Å for Ge. A bond to O is broken or made if it passes that by 0.15 Å on both sides. Coordinates are in Å from the O, the vacant site, the H or the middle of two H.", "film's_making": "The film is modelled by 6 cubic and periodic cells of 155 atoms, with no surface and no hydrogen of their own. They're fully oxidised (In at +3, Ge at +4), so no cation dopes them, and they have no carriers. A learned potential cooled each from a melt, at 30 K/ps from 1,900 to 700 K, at no pressure. Its cations began mixed at random, and cells so small can't show whether they would separate. 1 more of this film's cells was dropped for beginning to crystallise. r²SCAN relaxed the cells to zero pressure, though a cube keeps a shear stress, mostly of 1 to 2 GPa, and aged them: it put a vacancy (neutral, and +2) or a proton at each O, or a hydride beside each metal atom, relaxed, undid that and relaxed again, and kept forms that were over 0.04 eV lower with no O–O or metal–metal bond. A wider search can still find lower ones. A sputtered or ALD film isn't made so, and its structure may differ.", "known_errors": "A random sample of defects was repeated, across some tens of amorphous oxides of In or Sn with various other cations. At the same structures, 55 r²SCAN barriers differed in VASP by 0.04 eV (root mean square; 5% of their mean). Against the RPA at the same structures, 227 barriers differed by 14% of their mean in r²SCAN, 8% in HSE06, 7% in DD-PBE0 and 18% in HISS (root mean squares). On average r²SCAN's were 7% lower, and HISS's 7% higher. The following tests are of the same methods in amorphous In–Ga–Zn oxides, and not in this film. At 34 sites r²SCAN's search was repeated with twice the effort and another seed. Of their 50 lowest barriers, 37 stayed within 0.05 eV. The rest moved by a median of 24%, and three several-fold, mostly as the defect began in another form. At the full cutoff and with opposite finite differences, 12 hops' r²SCAN prefactors moved by 0.08 of a decade (root mean square; 20%), but the harmonic approximation itself wasn't tested. Converged again in cells eight times as large, in r²SCAN at the lower cutoff, 61 barriers moved by 0.10 eV (root mean square; 12% of their mean), and most where the defect rearranges the film widely. Nine more had saddles whose filled level lay over r²SCAN's conduction edge or within 0.3 eV of it, and at least four of those ionised. Even with their electrons kept at the defect, the nine fell by 25% on average (17% in HSE06 at those structures), and two by over 75%. ", "lab_check": "Nothing that this method gives for defects in this film has been checked against measurements. Against six measured amorphous oxides with Sn or Mg, HSE06's gaps were on average 31% too narrow, and HISS's and DD-PBE0's 12 and 15% off (root mean squares). What follows is of the same method in oxides of In, Ga and Zn alone. We found no measurement of single hops in a film, or of H⁻'s, so only H⁺'s long-range diffusion was tested. For H⁺ in crystalline In₂O₃, HSE06's diffusivity at 450 °C was 6 times the measured one, within our bar of 30 times, but its activation energy was 44% (0.21 eV) too high, which misses our bar of 25%. In amorphous InGaZnO₄, HSE06's diffusivity (a geometric mean of eight cells) was off from four measured ones by a factor of 12 (from the logarithms' root mean square), within the bar of 30, being about 12 times too low at 100 °C and 19 times too high at 400. Its activation energy was 54% (0.44 eV) over the slope through those four, which misses the bar of 25%, and the other methods' were 46 to 68% over. The search was widened after the first comparison, in which HSE06 had a factor of 14 and 61%. The four are from one study, by way of a later paper's figure, of films rich in H whose ratio we took to be 1:1:1, and don't lie on one line: deuterium's slope up to 200 °C is 0.89 eV, and H's from 300 °C is 1.29. In crystalline ZnO, where we set no bar as measured slopes disagree, HSE06's diffusivity at 300 °C was about 85 times two measured ones, which traps may lower. Models of films' anneals and transistors' drift that were built on like calculations have missed their tests against measurements.", "cell": {"atoms": "In50 Ge10 O95", "side_Å": 12.67, "film's_density_g/cm³": 6.45}, "site": "cell 4, site 139, an O that was chosen at random, apart from its cell's others", "charges": [{"charge": "+1", "start": {"hydrogen_is": "a hydroxyl", "hydrogen": [{"nearest_O_Å": 0.99, "next_O_Å": 1.69, "between_those_O_Å": 2.65, "nearest_O's_metals": "In at 2.20 Å (6 O), In at 2.26 Å (5 O), In at 2.31 Å (6 O)", "Bader_charge_e": 0.61}]}, "search": "18 relaxations at neighbouring places, 34 NEBs and 35 saddles", "hops": [{"hop": "the proton moves to another O", "saddles_on_the_way": 1, "H_moves_Å": [1.6], "film's_change": {"furthest_move": "O by 0.24 Å"}, "saddle": {"its_unstable_mode_moves_most": "H", "hydrogen": [{"nearest_O_Å": 1.236, "next_O_Å": 1.28, "between_those_O_Å": 2.5, "nearest_O's_metals": "In at 2.17 Å (6 O), In at 2.21 Å (5 O), In at 2.28 Å (5 O)", "Bader_charge_e": 0.6}], "atoms_within_3.5_Å_of_the_moving_H_xyz": "H 0.00 0.00 0.00; O 0.54 -0.73 0.84; O -0.61 0.55 -0.98; O -0.27 1.85 1.46; In 1.08 -2.04 -0.85; In -1.31 -1.67 1.48; O -1.10 -2.30 -0.73; O 2.10 1.65 -0.39; O -2.62 -0.01 0.73; In 0.96 1.42 -2.19; In -1.94 1.99 -0.04; O 1.88 -0.56 -2.02; Ge 1.44 2.19 1.13; In -2.36 -0.70 -1.48; In 2.47 -0.84 2.05", "imaginary_wavenumber_cm⁻¹": 1189}, "end": {"hydrogen_is": "a hydroxyl", "hydrogen": [{"nearest_O_Å": 0.983, "next_O_Å": 2.05, "between_those_O_Å": 3.03, "nearest_O's_metals": "In at 2.21 Å (6 O), In at 2.23 Å (6 O), In at 2.25 Å (6 O)", "Bader_charge_e": 0.59}]}, "end_over_the_start_eV": {"r²SCAN": 0.14, "HSE06": 0.11, "DD-PBE0": 0.11, "HISS": 0.08, "HSE06, relaxed": 0.12}, "barrier_eV": {"r²SCAN": 0.53, "HSE06": 0.57, "DD-PBE0": 0.58, "HISS": 0.67, "HSE06, relaxed": 0.57}, "barrier's_range_across_methods": {"eV": 0.14, "percent_of_their_mean": 24}, "zero-point_change_eV": -0.13, "rates": {"100 °C": {"prefactor_THz": 290.0, "log10_of_the_rate_per_second": {"r²SCAN": 7.3, "HSE06": 6.7, "DD-PBE0": 6.6, "HISS": 5.4, "HSE06, relaxed": 6.7}, "range_in_decades": 1.9, "H's_rate_over_D's": 6.1}, "250 °C": {"prefactor_THz": 62.0, "log10_of_the_rate_per_second": {"r²SCAN": 8.7, "HSE06": 8.3, "DD-PBE0": 8.2, "HISS": 7.4, "HSE06, relaxed": 8.3}, "range_in_decades": 1.3, "H's_rate_over_D's": 3.3}, "400 °C": {"prefactor_THz": 30.0, "log10_of_the_rate_per_second": {"r²SCAN": 9.5, "HSE06": 9.2, "DD-PBE0": 9.1, "HISS": 8.5, "HSE06, relaxed": 9.2}, "range_in_decades": 1.0, "H's_rate_over_D's": 2.5}}}, {"hop": "the proton moves to another O", "saddles_on_the_way": 2, "H_moves_Å": [3.92], "film's_change": {"furthest_move": "O by 0.33 Å"}, "saddle": {"its_unstable_mode_moves_most": "H", "hydrogen": [{"nearest_O_Å": 1.187, "next_O_Å": 1.26, "between_those_O_Å": 2.41, "nearest_O's_metals": "In at 2.08 Å (6 O), In at 2.13 Å (5 O), In at 2.55 Å (6 O)", "Bader_charge_e": 0.6}], "atoms_within_3.5_Å_of_the_moving_H_xyz": "H 0.00 0.00 0.00; O -0.33 0.35 -1.08; O 0.64 -0.10 1.08; In 2.06 0.63 -0.23; In -2.31 -0.26 -0.95; O -2.37 0.65 1.06; In -0.63 0.64 2.56; O 1.99 -0.91 -1.72; In 0.15 -0.47 -2.99; O -1.78 -2.32 -0.83; O 1.51 2.78 -0.13; O -0.45 2.65 1.97", "imaginary_wavenumber_cm⁻¹": 844}, "end": {"hydrogen_is": "a hydroxyl", "hydrogen": [{"nearest_O_Å": 0.974, "next_O_Å": 1.96, "between_those_O_Å": 2.84, "nearest_O's_metals": "In at 2.16 Å (5 O), In at 2.16 Å (6 O)", "Bader_charge_e": 0.59}]}, "end_over_the_start_eV": {"r²SCAN": 0.19, "HSE06": 0.15, "DD-PBE0": 0.14, "HISS": 0.1, "HSE06, relaxed": 0.14}, "barrier_eV": {"r²SCAN": 0.97, "HSE06": 0.95, "DD-PBE0": 0.96, "HISS": 0.97, "HSE06, relaxed": 0.97}, "barrier's_range_across_methods": {"eV": 0.02, "percent_of_their_mean": 2}, "zero-point_change_eV": -0.12, "other_saddles_that_slow_it": [{"over_r²SCAN's_highest_eV": {"r²SCAN": -0.11, "HSE06": -0.07, "DD-PBE0": -0.08, "HISS": -0.1}, "imaginary_wavenumber_cm⁻¹": 472, "zero-point_change_eV": -0.05, "prefactor_THz": {"100 °C": 55.0, "250 °C": 48.0, "400 °C": 47.0}}], "rates": {"100 °C": {"prefactor_THz": 120.0, "log10_of_the_rate_per_second": {"r²SCAN": 0.9, "HSE06": 1.2, "DD-PBE0": 1.1, "HISS": 0.9, "HSE06, relaxed": 0.9}, "range_in_decades": 0.3, "H's_rate_over_D's": 4.2}, "250 °C": {"prefactor_THz": 38.0, "log10_of_the_rate_per_second": {"r²SCAN": 4.2, "HSE06": 4.4, "DD-PBE0": 4.3, "HISS": 4.2, "HSE06, relaxed": 4.2}, "range_in_decades": 0.2, "H's_rate_over_D's": 2.7}, "400 °C": {"prefactor_THz": 21.0, "log10_of_the_rate_per_second": {"r²SCAN": 6.0, "HSE06": 6.2, "DD-PBE0": 6.1, "HISS": 6.0, "HSE06, relaxed": 6.0}, "range_in_decades": 0.1, "H's_rate_over_D's": 2.2}}, "notes": ["Its rates, and H's over D's (in r²SCAN), count the other saddle given too, while the barrier and the prefactor beside them are those of r²SCAN's highest alone. A height over it is from single points at both saddles, as the search left them, with spin tested only at a narrow gap. Relaxed HSE06 takes HSE06's."]}, {"hop": "the proton moves to another O", "saddles_on_the_way": 1, "H_moves_Å": [2.89], "film's_change": {"furthest_move": "O by 0.95 Å", "move_over_0.5_Å": "4 O and 2 Ge", "bonds_broken": "6 In–O and 1 Ge–O", "bonds_made": "5 In–O"}, "saddle": {"its_unstable_mode_moves_most": "H", "hydrogen": [{"nearest_O_Å": 0.964, "next_O_Å": 2.31, "between_those_O_Å": 2.97, "nearest_O's_metals": "Ge at 1.82 Å (4 O), In at 2.13 Å (5 O)", "Bader_charge_e": 0.59}], "atoms_within_3.5_Å_of_the_moving_H_xyz": "H 0.00 0.00 0.00; O 0.49 -0.07 0.83; Ge 2.23 0.33 0.42; O -0.96 1.94 -0.81; O -1.80 -1.34 0.57; O -0.72 -1.05 -2.05; In -2.13 0.28 -1.15; In -0.76 -0.69 2.43; O 2.52 -0.24 -1.17; O 1.93 2.03 0.03; In 1.17 -0.48 -2.86; O -2.90 1.08 0.74; O 1.15 -2.91 0.58; O -0.38 2.39 2.40; O 2.96 -0.58 1.72", "imaginary_wavenumber_cm⁻¹": 600}, "end": {"hydrogen_is": "a hydroxyl", "hydrogen": [{"nearest_O_Å": 1.018, "next_O_Å": 1.56, "between_those_O_Å": 2.56, "nearest_O's_metals": "Ge at 1.80 Å (4 O), In at 2.13 Å (5 O)", "Bader_charge_e": 0.63}]}, "end_over_the_start_eV": {"r²SCAN": 0.47, "HSE06": 0.46, "DD-PBE0": 0.45, "HISS": 0.37, "HSE06, relaxed": 0.48}, "barrier_eV": {"r²SCAN": 1.16, "HSE06": 1.09, "DD-PBE0": 1.08, "HISS": 0.96, "HSE06, relaxed": 1.1}, "barrier's_range_across_methods": {"eV": 0.2, "percent_of_their_mean": 18}, "zero-point_change_eV": 0.02, "rates": {"100 °C": {"prefactor_THz": 7.6, "log10_of_the_rate_per_second": {"r²SCAN": -2.7, "HSE06": -1.8, "DD-PBE0": -1.6, "HISS": -0.1, "HSE06, relaxed": -1.9}, "range_in_decades": 2.7, "H's_rate_over_D's": 1.4}, "250 °C": {"prefactor_THz": 9.3, "log10_of_the_rate_per_second": {"r²SCAN": 1.8, "HSE06": 2.5, "DD-PBE0": 2.6, "HISS": 3.7, "HSE06, relaxed": 2.4}, "range_in_decades": 1.9, "H's_rate_over_D's": 1.3}, "400 °C": {"prefactor_THz": 11.0, "log10_of_the_rate_per_second": {"r²SCAN": 4.4, "HSE06": 4.9, "DD-PBE0": 5.0, "HISS": 5.8, "HSE06, relaxed": 4.8}, "range_in_decades": 1.5, "H's_rate_over_D's": 1.3}}}]}, {"charge": "−1", "start": {"hydrogen_is": "H on metal", "hydrogen": [{"nearest_O_Å": 2.301, "its_metals": "In at 1.80 Å (5 O), In at 1.94 Å (5 O)", "Bader_charge_e": -0.43}]}, "search": "22 relaxations at neighbouring places, 13 NEBs and 20 saddles", "ionising": "It can give electrons to the conduction band, as it becomes a hydroxyl. In r²SCAN the lowest such way found has its top 0.82 eV over the start. That is only an upper bound, and has no rate, since the band lies well over its true edge at this k-point. That way is lower than any hop that was found at this charge, so in r²SCAN it would probably ionise first.", "hops": [{"hop": "H moves among the metals", "saddles_on_the_way": 1, "H_moves_Å": [3.54], "film's_change": {"furthest_move": "O by 0.78 Å", "move_over_0.5_Å": "3 O", "bonds_broken": "3 In–O", "bonds_made": "3 In–O"}, "saddle": {"its_unstable_mode_moves_most": "H", "hydrogen": [{"nearest_O_Å": 2.389, "its_metals": "In at 1.93 Å (5 O), In at 2.27 Å (4 O)", "Bader_charge_e": -0.41}], "atoms_within_3.5_Å_of_the_moving_H_xyz": "H 0.00 0.00 0.00; In -0.48 -0.63 1.76; In -1.99 0.36 -1.02; O 0.06 1.41 1.93; O -1.94 -1.38 0.27; O 2.29 0.79 -0.56; O 0.64 -2.48 -0.39; O -0.74 -0.17 -2.62; In 2.47 -1.32 -0.28; In 1.67 2.18 0.94; In 1.27 0.72 -2.53; O -2.21 2.06 0.15; O 2.15 -1.24 -2.44", "imaginary_wavenumber_cm⁻¹": 218}, "end": {"hydrogen_is": "H on metal", "hydrogen": [{"nearest_O_Å": 2.404, "its_metals": "In at 1.92 Å (4 O), In at 2.04 Å (6 O)", "Bader_charge_e": -0.45}]}, "end_over_the_start_eV": {"r²SCAN": 0.58, "HSE06": 0.74, "DD-PBE0": 0.75, "HISS": 0.94, "HSE06, relaxed": 0.72}, "barrier_eV": {"r²SCAN": 0.91, "HSE06": 1.07, "DD-PBE0": 1.08, "HISS": 1.32, "HSE06, relaxed": 1.05}, "barrier's_range_across_methods": {"eV": 0.42, "percent_of_their_mean": 38}, "zero-point_change_eV": -0.11, "rates": {"100 °C": {"prefactor_THz": 1200.0, "log10_of_the_rate_per_second": {"r²SCAN": 2.8, "HSE06": 0.6, "DD-PBE0": 0.4, "HISS": -2.8, "HSE06, relaxed": 0.8}, "range_in_decades": 5.6, "H's_rate_over_D's": 1.7}, "250 °C": {"prefactor_THz": 670.0, "log10_of_the_rate_per_second": {"r²SCAN": 6.1, "HSE06": 4.5, "DD-PBE0": 4.4, "HISS": 2.1, "HSE06, relaxed": 4.7}, "range_in_decades": 4.0, "H's_rate_over_D's": 1.4}, "400 °C": {"prefactor_THz": 510.0, "log10_of_the_rate_per_second": {"r²SCAN": 7.9, "HSE06": 6.7, "DD-PBE0": 6.6, "HISS": 4.8, "HSE06, relaxed": 6.8}, "range_in_decades": 3.1, "H's_rate_over_D's": 1.3}}}, {"hop": "H moves among the metals", "saddles_on_the_way": 1, "H_moves_Å": [4.07], "film's_change": {"furthest_move": "O by 0.72 Å", "move_over_0.5_Å": "10 O and 1 In", "bonds_broken": "5 In–O", "bonds_made": "7 In–O"}, "saddle": {"its_unstable_mode_moves_most": "H", "hydrogen": [{"nearest_O_Å": 2.289, "its_metals": "In at 1.77 Å (5 O), In at 2.27 Å (4 O)", "Bader_charge_e": -0.41}], "atoms_within_3.5_Å_of_the_moving_H_xyz": "H 0.00 0.00 0.00; In 0.68 -1.40 -0.83; In -0.53 2.21 -0.14; O -1.52 0.94 -1.43; O -1.68 1.33 1.30; O 1.95 -1.25 0.97; In -2.15 -0.67 1.15; O 1.34 1.06 2.22; O -0.49 -1.03 2.57; Ge 1.25 -0.66 2.44; O -1.21 -2.48 -1.06; O 1.49 2.78 -0.38; O 0.36 -1.12 -2.98", "imaginary_wavenumber_cm⁻¹": 222}, "end": {"hydrogen_is": "H on metal", "hydrogen": [{"nearest_O_Å": 2.392, "its_metals": "In at 1.78 Å (5 O), In at 2.14 Å (5 O)", "Bader_charge_e": -0.41}]}, "end_over_the_start_eV": {"r²SCAN": 0.59, "HSE06": 0.62, "DD-PBE0": 0.62, "HISS": 0.67, "HSE06, relaxed": 0.62}, "barrier_eV": {"r²SCAN": 1.1, "HSE06": 1.14, "DD-PBE0": 1.14, "HISS": 1.23, "HSE06, relaxed": 1.11}, "barrier's_range_across_methods": {"eV": 0.12, "percent_of_their_mean": 11}, "zero-point_change_eV": -0.05, "rates": {"100 °C": {"prefactor_THz": 260.0, "log10_of_the_rate_per_second": {"r²SCAN": -0.5, "HSE06": -0.9, "DD-PBE0": -1.0, "HISS": -2.1, "HSE06, relaxed": -0.6}, "range_in_decades": 1.6, "H's_rate_over_D's": 1.4}, "250 °C": {"prefactor_THz": 230.0, "log10_of_the_rate_per_second": {"r²SCAN": 3.7, "HSE06": 3.4, "DD-PBE0": 3.3, "HISS": 2.6, "HSE06, relaxed": 3.6}, "range_in_decades": 1.2, "H's_rate_over_D's": 1.3}, "400 °C": {"prefactor_THz": 210.0, "log10_of_the_rate_per_second": {"r²SCAN": 6.1, "HSE06": 5.8, "DD-PBE0": 5.8, "HISS": 5.2, "HSE06, relaxed": 6.0}, "range_in_decades": 0.9, "H's_rate_over_D's": 1.3}}}]}], "note_on_the_runs": "A run of rough relaxations has up to four, with the time of all and the steps of the longest.", "run_times": ["rough r²SCAN relaxations of a search, in our DFT code, 11 runs (156 atoms): 195 to 1,447 s each on 4 vCPUs (AMD EPYC, Intel Xeon).", "rough r²SCAN bands, with their saddles and descents, in our DFT code, 47 runs (156 atoms): 153 to 4,237 s each on 4 vCPUs (AMD EPYC, Intel Xeon).", "r²SCAN saddle search and single point, in our DFT code, 6 runs (156 atoms): 151 to 392 s each on 8 vCPUs (AMD EPYC, Intel Xeon).", "single points in HSE06, DD-PBE0, HISS, with the search for lower states, in our DFT code, 8 runs (156 atoms): 36 to 74 s each on one H100.", "HSE06 saddle search and single point, in our DFT code, 4 runs (156 atoms): 28 to 30 s each on one H100.", "r²SCAN relaxation and single point, in our DFT code, 5 runs (156 atoms): 116 to 266 s each on 8 vCPUs (AMD EPYC).", "HSE06 relaxation and single point, in our DFT code, 4 runs (156 atoms): 339 to 751 s each on 16 vCPUs (AMD EPYC, Intel Xeon).", "the whole cell's rough r²SCAN force constants, by finite differences, in our DFT code, 8 runs (156 atoms): 150 to 205 s each on one H100.", "HSE06 saddle search and single point, in our DFT code (156 atoms): 1,120 s on 16 vCPUs (Intel Xeon).", "single points in HSE06, DD-PBE0, HISS, with the search for lower states, in our DFT code, 2 runs (156 atoms): 1,836 to 1,869 s each on 16 vCPUs (Intel Xeon).", "HSE06 relaxation and single point, in our DFT code (156 atoms): 28 s on one H100.", "single points in r²SCAN, HSE06, DD-PBE0, HISS, with the search for lower states, in our DFT code, 2 runs (156 atoms): 39 to 43 s each on one H100."]}